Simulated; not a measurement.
{"formula": "CsTl3F6", "space_group": "P2_1/c", "property": "orbital make-up of the electronic states", "method": {"name": "r²SCAN, with Löwdin's projections of the states", "program": "our DFT code", "known_error": "In our tests on 61 crystals, our DFT code and VASP agreed within 0.05 eV on a centre and 1 point on a share nine times in ten, but another choice of orbitals often changes a share by 10 to 60% of itself, and typically moves a centre by 0.1 eV, or by 0.3 for an early metal's d and 0.7 for a metal's p."}, "notes": ["Our DFT code projects the states on free atoms' orbitals, made orthogonal by Löwdin's method, and our own script averages over energy, so counts and shares are approximate.", "A shell's centre is the mean energy of the middle 80% of its filled states, over all its element's atoms, and its marks are the means around their 10% and 90% points. Its count includes its share of the bonds, so a formally empty shell has one too.", "What a shell has below the lowest energy that is counted, as in the 2s bands of N, O and F, is left out, so its count can be short.", "Energies are from the valence-band top, and states are counted down to −12 eV, or −17 for Cs 5p and Tl 6s. A shell may have gaps between its marks, so its centre is a mean and needn't be a level. Weight in a distant band can pull a mark far out, and the centre too.", "The shares of the highest filled and the lowest empty state are means over any states that are degenerate with them. Those within 0.3 eV can differ, since a flatter band nearby can outweigh that state.", "The rest of the states lies in shells that aren't named, such as most elements' outer s, or in no orbital, as between the atoms. Most metals' empty p shells aren't projected on, so their neighbours' counts and shares take in part of that weight.", "The empty d shell of Cs isn't projected on, so the other atoms' shares take in part of that weight.", "These states are calculated without spin–orbit coupling, which would split Cs 5p and Tl 6p.", "The remaining notes are on the crystal's structure and ground state.", "The gap of a halide in r²SCAN is typically 25 to 35% too narrow, by our tests."], "structure": {"cell": {"a": 6.327, "b": 7.317, "c": 11.214, "beta": 123.7}, "sites": [["Cs", "2a", 0, 0, 0], ["Tl", "2d", 0.5, 0, 0.5], ["Tl", "4e", 0.2208, 0.0338, 0.7296], ["F", "4e", 0.182, 0.1386, 0.4902], ["F", "4e", 0.2284, 0.72, 0.8889], ["F", "4e", 0.4096, 0.112, 0.2969]], "relaxed_in": "r²SCAN", "starting_structure": "a calculated one from the Alexandria database"}, "values": {"filled_shells": {"Cs 5p": {"electrons_per_atom": 5.9, "centre_eV": -6.07, "lower_mark_eV": -6.2, "upper_mark_eV": -4.9}, "Tl 6s": {"electrons_per_atom": 1.4, "centre_eV": -2.55, "lower_mark_eV": -5.3, "upper_mark_eV": -0.2}, "Tl 6p": {"electrons_per_atom": 0.5, "centre_eV": -2.96, "lower_mark_eV": -4.9, "upper_mark_eV": -1.3}, "F 2p": {"electrons_per_atom": 5.6, "centre_eV": -2.46, "lower_mark_eV": -4.3, "upper_mark_eV": -1.4}}, "shares_within_0.3_eV_of_the_valence_band_top_percent": {"Tl 6s": 49, "F 2p": 46, "Tl 6p": 3, "the rest": 2}, "shares_within_0.3_eV_of_the_conduction_band_bottom_percent": {"Tl 6s": 44, "F 2p": 29, "Tl 6p": 19, "the rest": 8}, "shares_of_the_highest_filled_state_percent": {"Tl 6s": 54, "F 2p": 43, "Tl 6p": 2, "the rest": 1}, "shares_of_the_lowest_empty_state_percent": {"Tl 6s": 39, "F 2p": 27, "Tl 6p": 23, "the rest": 10}}, "ground_state": {"method": "r²SCAN", "program": "our DFT code", "energy_above_hull_meV_per_atom": 17, "magnetic_order": "none"}, "notes_on_the_results": {"notes": ["The highest energy at which Cs 5p holds most of the states is −5.95 eV, and the next band begins 0.40 eV above that."]}, "run_times": {"this_property": ["Our DFT code, r²SCAN single point with density of states (20 atoms, 48 k-points, 432-point k-mesh for the density of states): 47 s on 16 vCPUs (Intel Xeon)."]}}